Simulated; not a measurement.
{"material": "amorphous SiO₂/largely crystalline HfO₂ with an oxide layer of 75% Ti and 25% Eu", "family": "dipole layers between amorphous silica and largely crystalline hafnia", "design": {"dopant": "Eu", "codopant": "Ti", "share": 75}, "added_cations_1e14_per_cm2": {"Eu": 1.81, "Ti": 5.44}, "method": "Learned potentials made this structure. NEP89 quenched the two films, and PET-MAD relaxed them, and then, with every mass set to 25 u, melted the middle of the stack at 5000 K, held it at 3200 K for 4.5 ps, cooled it to 1400 K in 9 ps and then to 100 K, and relaxed it. r²SCAN in VASP at 420 eV (PAW, Γ point, dipole correction) then relaxed it for up to 12 steps, towards 0.12 eV/Å. Atoms tagged 0 stayed where the potentials put them, and those tagged 2 moved as one body. A threshold shift is the vacuum step of a blank, which is the same stack with a layer of HfO₂, less this stack's. The learned potential is poor for open 4f shells, so it melted Y in place of Eu, and only the DFT relaxation tells the two apart. There Eu is trivalent, with its 4f electrons held in the core, so their levels are left out of the gap. Our DFT code has no PAW file of Eu, Gd or Yb with 4f in the core, so VASP calculated these cells. The undoped ones are our DFT code's.", "check_against_measurements": "This method missed its check: for six elements, differences between mean shifts were 0.32 V off, where 0.25 was allowed and predicting no change gives 0.44. That supports a large change's direction, and not its size. The other quantities are unchecked. No measured shift was compared for Eu. Measured with Ti alone, in other stacks: about +0.25 V for 1 nm of its oxide (Maeng et al., Applied Physics Letters 96, 082905, 2010).", "limits": "There is no silicon channel, gate metal or fixed charge, and the layer was put at the interface by hand. The potentials have no explicit long-range electrostatics. PET-MAD's energies favour large dipoles more than r²SCAN's do, so it probably exaggerates differences between layers. The slab's free faces can set its gap. The melt's height is fixed by an assumed volume for each oxide, which the added thickness mostly repeats.", "note": "This is one small glass. Its step scatters from glass to glass by 0.6 to 1.2 V, depending on the layer, so only the mean of many is a prediction. A state's shares are of its weight inside VASP's PAW spheres, and another division would give other shares.", "zero_of_the_shifts": "The blank only adds HfO₂ to HfO₂, which should shift nothing, yet its vacuum step lies 0.26 ± 0.05 V from that of the stack with no layer, for an unknown cause. So the zero of these shifts is unsure by about that much, and those from the blank were mostly more negative than the measured ones. This layer's mean shift is negative from the blank and positive from the stack with no layer, so the calculation doesn't show which way it moves a threshold.", "threshold_shift_of_all_cells_V": {"mean": -0.197, "standard_error": 0.057, "cells": 125, "mean_from_the_stack_with_no_layer": 0.061}, "r2SCAN": {"vacuum_step_hafnia_less_silica_eV": -0.941, "slab_gap_eV": 3.341, "highest_filled_state_shares": {"O": 0.95, "Si": 0.0, "Hf": 0.05, "Eu": 0.0, "Ti": 0.0}, "lowest_empty_state_shares": {"O": 0.07, "Si": 0.0, "Hf": 0.01, "Eu": 0.01, "Ti": 0.92}, "threshold_shift_V": -0.739, "largest_force_left_eV_per_angstrom": 0.103, "dopants": {"Eu": {"effective_coordination_number": 4.66, "oxygen_bond_angstrom": 2.26, "share_of_its_oxygens_on_Si": 0.33, "share_of_its_oxygens_on_Hf": 0.33}, "Ti": {"effective_coordination_number": 4.37, "oxygen_bond_angstrom": 1.872, "share_of_its_oxygens_on_Si": 0.45, "share_of_its_oxygens_on_Hf": 0.36}}, "Si_O_Si_bridges": 42, "oxygens_on_one_Si": 12, "O_O_bonds": 0}, "structure_from_the_learned_potentials": {"cell_angstrom": [10.5, 10.5, 29.0], "elements": "O O Si O O Si O Si Si O O O Si O O O O O O O O O O Si O O O O O Si Si O Si Si O O O O Si O O O O Si Si O Si Si Si O O Si Si O Si O O O Si O O O Si O Si O O Si O O O Si O O Hf O O O Hf O Hf O O O O O O Hf O O Hf O O O O O Hf O Hf O Hf O Hf O Hf Hf O Hf Hf Hf O Hf O O Hf O O Hf O Hf O Hf O O O O O O O O Hf Hf O Hf O O O O Hf O Hf O O O Eu O O O O O Ti O Ti Ti Ti O O O O O Ti O O Eu O Ti O", "tags": "10111001000001111011110001100110010111100010001010000010110100100001101012122121121112211211112112221122221222212121212211221221111211122221121211111111111111111111111", "positions_angstrom": [[6.698, 7.648, 11.382], [4.267, 9.809, 8.723], [2.328, 1.554, 11.556], [9.929, 3.422, 13.699], [3.37, 2.69, 11.97], [1.011, 0.326, 6.676], [6.202, 9.382, 6.802], [7.65, 0.196, 11.886], [4.406, 6.244, 7.144], [1.91, 1.123, 5.574], [3.037, 5.492, 7.535], [6.726, 3.792, 5.115], [10.164, 8.204, 6.563], [1.136, 6.506, 9.877], [8.683, 0.588, 13.048], [1.783, 8.242, 12.958], [8.969, 3.496, 11.296], [7.624, 4.59, 7.533], [2.238, 9.124, 10.356], [4.195, 8.523, 11.897], [0.766, 2.045, 11.777], [2.662, 1.148, 10.0], [8.337, 10.475, 7.793], [10.288, 6.881, 9.104], [7.386, 8.302, 8.841], [1.859, 4.029, 9.285], [8.339, 9.67, 10.83], [5.408, 3.419, 7.396], [9.9, 5.67, 8.098], [2.679, 9.12, 11.942], [5.707, 8.474, 12.44], [10.489, 1.35, 7.381], [3.357, 1.663, 6.101], [1.788, 5.156, 10.491], [8.288, 2.269, 6.461], [0.793, 4.633, 11.684], [3.333, 2.572, 18.206], [2.548, 0.182, 12.414], [7.89, 8.168, 10.369], [9.252, 4.658, 5.611], [2.946, 2.609, 7.382], [0.332, 9.541, 5.95], [4.704, 2.324, 14.622], [2.288, 4.052, 7.71], [7.985, 3.82, 6.142], [8.599, 2.178, 9.097], [7.879, 2.773, 10.382], [4.647, 9.438, 7.182], [2.76, 10.208, 9.264], [0.233, 6.815, 5.928], [1.908, 10.267, 7.9], [6.268, 4.406, 8.386], [8.918, 1.454, 7.699], [4.84, 5.424, 5.778], [10.388, 3.371, 12.144], [10.433, 8.205, 8.177], [3.261, 5.476, 11.031], [6.592, 3.822, 9.913], [7.622, 9.087, 7.456], [9.137, 7.135, 10.252], [4.16, 0.255, 6.328], [5.475, 5.844, 8.353], [9.088, 3.086, 15.085], [4.175, 7.852, 6.934], [10.364, 5.351, 6.566], [8.543, 8.26, 6.403], [1.026, 4.237, 6.709], [4.223, 0.919, 15.245], [5.038, 7.921, 16.463], [4.233, 2.712, 5.184], [7.122, 1.599, 11.189], [5.255, 3.833, 5.8], [8.607, 9.582, 18.188], [6.779, 0.778, 23.825], [7.078, 2.55, 19.764], [6.782, 4.278, 23.835], [1.527, 0.776, 23.826], [8.247, 0.793, 20.046], [2.823, 9.519, 23.457], [0.516, 2.46, 18.31], [7.19, 6.025, 19.792], [9.549, 2.526, 22.066], [5.704, 0.869, 20.211], [2.994, 0.768, 19.945], [5.84, 6.061, 18.36], [9.22, 7.778, 23.878], [6.827, 6.025, 21.873], [4.565, 0.868, 18.484], [5.701, 4.264, 20.207], [6.824, 9.528, 21.868], [1.934, 6.034, 19.678], [0.43, 0.686, 20.21], [0.457, 7.736, 19.94], [0.458, 4.314, 20.186], [6.828, 2.535, 21.871], [7.57, 9.646, 15.354], [9.686, 4.142, 18.555], [1.575, 6.022, 21.873], [2.826, 2.522, 23.459], [6.779, 7.779, 23.827], [7.156, 9.541, 19.807], [9.277, 1.53, 15.512], [8.075, 9.525, 23.452], [4.295, 9.521, 22.066], [0.161, 0.776, 22.352], [8.076, 2.524, 23.456], [3.006, 7.827, 19.942], [8.076, 6.025, 23.458], [2.824, 6.02, 23.461], [0.161, 7.775, 22.352], [3.969, 7.772, 23.884], [4.59, 7.765, 18.544], [3.974, 4.27, 23.885], [4.564, 10.128, 14.332], [5.41, 7.772, 22.356], [8.509, 2.488, 18.219], [4.298, 6.023, 22.073], [9.676, 0.841, 18.596], [1.527, 7.772, 23.828], [0.164, 4.276, 22.356], [2.709, 0.869, 15.82], [1.899, 9.565, 19.736], [9.22, 0.773, 23.877], [9.547, 9.526, 22.06], [8.246, 4.246, 20.019], [3.968, 0.767, 23.879], [1.578, 2.532, 21.872], [8.25, 7.808, 19.93], [5.792, 2.6, 18.225], [3.013, 4.343, 19.941], [4.52, 4.321, 18.46], [5.415, 4.275, 22.36], [0.796, 5.581, 17.966], [1.936, 2.556, 19.723], [3.202, 9.602, 18.035], [4.3, 2.525, 22.072], [1.574, 9.523, 21.87], [9.223, 4.273, 23.879], [5.409, 0.773, 22.354], [5.738, 7.751, 20.268], [9.634, 7.851, 18.376], [1.531, 4.275, 23.834], [1.576, 6.067, 14.946], [9.548, 6.025, 22.069], [3.903, 6.544, 15.185], [5.659, 7.859, 13.956], [4.77, 4.664, 16.315], [3.328, 6.118, 18.097], [7.506, 3.514, 14.959], [5.735, 9.533, 18.462], [5.67, 3.809, 15.007], [5.205, 0.478, 16.488], [1.945, 9.845, 16.514], [0.357, 5.734, 16.191], [0.698, 8.165, 14.475], [0.428, 9.882, 15.335], [0.655, 9.711, 18.04], [2.425, 8.365, 15.687], [9.619, 8.569, 13.802], [9.762, 4.168, 16.19], [9.116, 10.275, 14.64], [8.738, 6.007, 18.277], [5.084, 4.962, 13.722], [4.706, 4.204, 11.713], [6.34, 9.971, 12.455], [5.792, 9.24, 15.422], [10.153, 7.384, 16.285]]}, "structure_after_r2SCAN": {"cell_angstrom": [10.5, 10.5, 29.0], "elements": "O O Si O O Si O Si Si O O O Si O O O O O O O O O O Si O O O O O Si Si O Si Si O O O O Si O O O O Si Si O Si Si Si O O Si Si O Si O O O Si O O O Si O Si O O Si O O O Si O O Hf O O O Hf O Hf O O O O O O Hf O O Hf O O O O O Hf O Hf O Hf O Hf O Hf Hf O Hf Hf Hf O Hf O O Hf O O Hf O Hf O Hf O O O O O O O O Hf Hf O Hf O O O O Hf O Hf O O O Eu O O O O O Ti O Ti Ti Ti O O O O O Ti O O Eu O Ti O", "tags": "10111001000001111011110001100110010111100010001010000010110100100001101012122121121112211211112112221122221222212121212211221221111211122221121211111111111111111111111", "positions_angstrom": [[6.774, 7.711, 11.361], [4.267, 9.809, 8.723], [2.264, 1.498, 11.543], [10.126, 3.443, 13.645], [3.262, 2.626, 12.049], [1.011, 0.326, 6.676], [6.202, 9.382, 6.802], [7.802, 0.253, 11.888], [4.406, 6.244, 7.144], [1.91, 1.123, 5.574], [3.037, 5.492, 7.535], [6.726, 3.792, 5.115], [10.164, 8.204, 6.563], [1.162, 6.498, 9.839], [8.866, 0.695, 13.005], [1.994, 8.095, 12.898], [9.006, 3.565, 11.27], [7.624, 4.59, 7.533], [2.263, 9.063, 10.316], [4.326, 8.689, 11.799], [0.709, 2.017, 11.639], [2.677, 1.11, 10.004], [8.337, 10.475, 7.793], [10.288, 6.881, 9.104], [7.386, 8.302, 8.841], [1.87, 4.015, 9.277], [8.431, 9.717, 10.8], [5.408, 3.419, 7.396], [9.9, 5.67, 8.098], [2.749, 9.086, 11.886], [5.809, 8.558, 12.394], [10.489, 1.35, 7.381], [3.357, 1.663, 6.101], [1.851, 5.167, 10.461], [8.288, 2.269, 6.461], [0.871, 4.642, 11.65], [3.869, 2.7, 18.058], [2.443, 0.114, 12.389], [7.949, 8.218, 10.353], [9.252, 4.658, 5.611], [2.946, 2.609, 7.382], [0.332, 9.541, 5.95], [5.039, 2.408, 14.345], [2.288, 4.052, 7.71], [7.985, 3.82, 6.142], [8.599, 2.178, 9.097], [7.916, 2.81, 10.381], [4.647, 9.438, 7.182], [2.763, 10.182, 9.256], [0.233, 6.815, 5.928], [1.908, 10.267, 7.9], [6.268, 4.406, 8.386], [8.918, 1.454, 7.699], [4.84, 5.424, 5.778], [10.448, 3.39, 12.071], [10.433, 8.205, 8.177], [3.353, 5.427, 10.964], [6.611, 3.816, 9.901], [7.622, 9.087, 7.456], [9.167, 7.153, 10.256], [4.16, 0.255, 6.328], [5.475, 5.844, 8.353], [9.412, 3.126, 15.084], [4.175, 7.852, 6.934], [10.364, 5.351, 6.566], [8.543, 8.26, 6.403], [1.026, 4.237, 6.709], [4.496, 1.07, 15.079], [5.409, 8.056, 16.367], [4.233, 2.712, 5.184], [7.194, 1.636, 11.216], [5.255, 3.833, 5.8], [9.121, 9.721, 18.011], [7.398, 0.912, 23.634], [7.635, 2.672, 19.595], [7.401, 4.412, 23.644], [2.147, 0.91, 23.634], [8.809, 0.914, 19.874], [3.442, 9.653, 23.265], [1.047, 2.586, 18.171], [7.757, 6.152, 19.608], [10.168, 2.66, 21.875], [6.286, 0.979, 20.028], [3.564, 0.892, 19.782], [6.371, 6.188, 18.198], [9.839, 7.912, 23.686], [7.446, 6.159, 21.682], [5.088, 1.001, 18.329], [6.289, 4.399, 20.033], [7.443, 9.662, 21.677], [2.486, 6.161, 19.497], [1.006, 0.81, 20.022], [1.025, 7.855, 19.767], [1.046, 4.452, 20.02], [7.447, 2.669, 21.68], [7.846, 9.736, 15.27], [10.227, 4.253, 18.447], [2.195, 6.156, 21.682], [3.445, 2.656, 23.268], [7.399, 7.913, 23.635], [7.689, 9.684, 19.605], [9.637, 1.584, 15.53], [8.694, 9.659, 23.26], [4.915, 9.655, 21.875], [0.781, 0.91, 22.16], [8.695, 2.658, 23.264], [3.563, 7.963, 19.771], [8.695, 6.159, 23.267], [3.443, 6.154, 23.27], [0.78, 7.909, 22.161], [4.588, 7.906, 23.692], [5.128, 7.883, 18.411], [4.593, 4.404, 23.694], [4.695, 10.196, 14.254], [6.029, 7.906, 22.164], [9.048, 2.619, 18.089], [4.917, 6.157, 21.881], [10.202, 0.97, 18.431], [2.146, 7.906, 23.637], [0.784, 4.41, 22.165], [3.005, 1.085, 15.706], [2.451, 9.698, 19.566], [9.839, 0.907, 23.685], [10.166, 9.66, 21.869], [8.804, 4.374, 19.872], [4.587, 0.901, 23.688], [2.197, 2.666, 21.681], [8.801, 7.952, 19.746], [6.321, 2.714, 18.08], [3.574, 4.483, 19.765], [5.066, 4.433, 18.331], [6.034, 4.409, 22.168], [1.33, 5.673, 17.793], [2.491, 2.682, 19.551], [3.678, 9.766, 17.847], [4.919, 2.659, 21.881], [2.193, 9.657, 21.678], [9.842, 4.407, 23.688], [6.028, 0.907, 22.162], [6.327, 7.895, 20.083], [10.161, 7.999, 18.242], [2.15, 4.409, 23.642], [1.933, 6.053, 14.839], [10.167, 6.159, 21.878], [4.216, 6.583, 15.167], [5.788, 7.92, 13.888], [5.172, 4.688, 16.228], [3.857, 6.259, 17.916], [7.838, 3.551, 14.972], [6.238, 9.674, 18.266], [6.026, 3.863, 14.89], [5.551, 0.671, 16.285], [2.357, 9.974, 16.378], [0.721, 5.789, 16.072], [0.96, 8.275, 14.456], [0.758, 10.002, 15.25], [1.14, 9.796, 17.91], [2.731, 8.43, 15.585], [9.882, 8.717, 13.731], [10.139, 4.218, 16.126], [9.402, 10.37, 14.577], [9.303, 6.128, 18.14], [5.417, 5.033, 13.638], [4.741, 4.06, 11.764], [6.524, 10.015, 12.51], [6.052, 9.377, 15.295], [10.547, 7.489, 16.142]]}, "run_times": ["melt and quench of 2 cells with the learned potential PET-MAD, 64 runs (167 atoms): 2,162 to 5,588 s each on 4 vCPUs (AMD EPYC, Intel Xeon).", "r²SCAN relaxation in VASP, 128 runs (167 atoms): 905 to 18,581 s each on 16 vCPUs (AMD EPYC, Intel Xeon).", "HSE06 single point in VASP, 4 runs (167 atoms): 1,545 to 2,309 s each on 16 vCPUs (AMD EPYC)."]}